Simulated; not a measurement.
{"formula": "NiV(BO3)2", "space_group": "P-1", "property": "magnetic ground state among collinear orders", "method": {"name": "r²SCAN+U (U = 2.4 eV on Ni and 1 eV on V)", "program": "dft", "known_error": "On oxides and halides with a U in our tests, it told rightly whether a magnet has a net moment or is an antiferromagnet in 158 of 184, missed measured ordered moments by 0.3 μB on average, and gave an order to 10 of 11 that really have none. Its competing phases and elements may have used any of our builds. Put on one zero, their energies agreed within 0.13 meV per atom in nine of ten, but about one magnetic run in fifty ended in another state."}, "notes": ["The moments are spins alone, and a site's is that within a sphere whose radius is about 0.4 of its atom's shortest bond.", "A label such as O1 counts that element's sites, in the structure's order.", "The crystal's structure is within 0.1 Å of space group R-3.", "In our tests on oxides, the gap in r²SCAN with a U missed measured ones by 0.5 eV on average, and was about as often too wide as too narrow.", "With a U, an order of the d orbitals can distort a crystal far more than it really does."], "caution": "Some of these results are doubtful; see the notes after them.", "values": {"magnetic_order": "antiferromagnetic", "kind_of_order_is_decided_in_this_method": true, "net_moment_μB_per_formula_unit": 0.0, "site_moments_μB": {"Ni": [1.72, -1.72], "V": [0.84, -0.84], "O1": [0.04, -0.04]}, "list_of_orders": [{"order": "spins opposed in all of the Ni–V pairs at 3.56 Å, half at 3.59 Å, all of the Ni–Ni pairs at 4.61 Å and all at 4.62 Å", "energy_meV_per_magnetic_atom": -16.4}, {"order": "Ni opposed to V (spins opposed in all of the Ni–V pairs at 3.56 Å, all at 3.59 Å, none of the Ni–Ni pairs at 4.61 Å and none at 4.62 Å)", "energy_meV_per_magnetic_atom": -13.3}, {"order": "spins opposed in none of the Ni–V pairs at 3.56 Å, half at 3.59 Å, none of the Ni–Ni pairs at 4.61 Å and all at 4.62 Å", "energy_meV_per_magnetic_atom": -11.9}, {"order": "the ground state's order (spins opposed in none of the Ni–V pairs at 3.56 Å, all at 3.59 Å, all of the Ni–Ni pairs at 4.61 Å and none at 4.62 Å)", "energy_meV_per_magnetic_atom": -11.9}, {"order": "parallel spins", "energy_meV_per_magnetic_atom": 0}]}, "structure": {"cell": {"a": 4.584, "b": 4.596, "c": 5.466, "alpha": 90.48, "beta": 114.58, "gamma": 119.59}, "sites": [["Ni", "1a", 0, 0, 0], ["V", "1g", 0, 0.5, 0.5], ["B", "2i", 0.4928, 0.2448, 0.7405], ["O", "2i", 0.1996, 0.466, 0.2607], ["O", "2i", 0.203, 0.2643, 0.7402], ["O", "2i", 0.4806, 0.9405, 0.742]], "relaxed_in": "r²SCAN+U (U = 2.4 eV on Ni and 1 eV on V)", "starting_structure": "a calculated one from the Open Quantum Materials Database"}, "ground_state": {"method": "r²SCAN+U", "program": "dft", "energy_above_hull_meV_per_atom": 14}, "notes_on_the_results": {"notes": ["By their coarse meshes of k-points, the list's energies can be several meV off.", "The crystal's relaxation began in space group R-3 with 10 atoms in the primitive cell, and didn't keep that symmetry.", "Spins are opposed in all of the Ni–V pairs at 3.56 Å and in half at 3.58 Å. The spins form alternating (011) layers, 2.7 Å apart.", "This is the lowest state found from 13 collinear starts. The list's distances and energies, per Ni or V atom, are from rougher runs with fewer k-points, on the structure relaxed from parallel spins. With the two compared states relaxed and with the full k-points, this state lies 16.7 meV per Ni or V atom below parallel spins. The list leaves out further states, from −6.8 up.", "The electrons with a U may settle in several states, and this is the lowest that a search found in this cell. The orbitals with a U have less symmetry than the starting structure, and the atoms were free to follow. A run that starts from free atoms' orbitals, with high parallel spins, ends instead in a metal. That lies 24 meV per atom above the lowest state that a search of the orbitals finds, with both on a starting guess that a learned potential had relaxed and DFT hadn't."]}}